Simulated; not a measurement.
{"title": "On β-ZrF₄(-111), one Zr atom takes 1 H in exchange for the surface's halide", "sort": "ligand exchange", "process": "A model of a step in thermal atomic layer etching. Materials and reagents are varied systematically, so this pair needn't be a known or workable etch.", "surface": "β-ZrF₄(-111). The reacting atom is one of the top Zr atoms, chosen for its low coordination. It starts with 6 F as neighbours, of which 1 F is terminal.", "notation": "Each energy is that of its equation's right side less the left, so it's negative where energy is released. What isn't in square brackets is a gas.", "series": [{"series": "On fluorides and fluorinated surfaces, a metal atom takes 1 H in exchange for the surface's halide", "what_changes": "the surface", "here": "β-ZrF₄(-111)"}, {"series": "On surfaces of ZrF₄, a metal atom takes 1 H in exchange for the surface's halide", "what_changes": "the face or the site", "here": "β-ZrF₄(-111)"}, {"series": "On β-ZrF₄(-111), one Zr atom takes 1 of an anionic ligand in exchange for the surface's halide", "what_changes": "the ligand", "here": "H"}, {"series": "On β-ZrF₄(-111), one Zr atom takes one H after another", "what_changes": "their number", "here": 1}], "method": {"slab": "The slab was cut from the crystal, at r²SCAN+rVV10's lattice, as a stoichiometric and nonpolar one whose ending the learned potential PET-MAD chose. Both its sides were relaxed in r²SCAN+rVV10 before its lowest atoms were held. For this record DFT relaxed all but the 40 held atoms of the slab's 135 (Zr₂₇F₁₀₈), in a periodic cell of 12.59 by 15.35 Å at 112° (1.80 nm²) that is 30 Å high.", "dft": "Plane-wave PAW DFT in our DFT code, with a cutoff of 570 eV (around which the plane waves fade out), the Γ point alone, Gaussian smearing of 0.02 eV and a dipole correction. Each gas is one molecule in a box, at the same cutoff. Structures were converged on r²SCAN+rVV10's own forces, to 0.03 eV/Å unless a doubt says otherwise, by our optimiser, in which a learned potential only chooses the next point. Each energy is then a single point with a search for lower electronic states, magnetic ones included. The values in HSE06-D3(BJ), rev-vdW-DF2, RPBE and ωB97M-V are such single points on r²SCAN+rVV10's structures, and not those methods' own minima or saddles. RPBE has no dispersion term, so can put a state that dispersion binds, as it does a large adsorbed molecule, far too high.", "search": "Each changed surface was searched with the potential PET-MAD-S 1.6, learned from r²SCAN without spin, with D3(BJ) added, in 144 to 480 relaxations from random starts, short hot dynamics, ligands placed anew and hops of anions. Only forms in which every ligand is whole and bonded to the reacting atom, and no other metal atom has moved by over 1.6 Å, were counted. Those counts include a deeper search, from new starts and with more moves of anions, for the surface without its Zr atom and 4 F. The vacancy was also searched without the limit on moves, which gained 0.1 eV at most. More starts were then made from these states' forms and their relatives' (with other ligands, or more or fewer, on this slab or a like one), and most were first relaxed and ranked with a second learned potential. Such a start led DFT to the given form of [the surface with 1 H on its Zr atom and 1 F fewer]. This record's counts and times leave out that ranking, and the starts that weren't kept. Molecules' shapes and spins were searched with the learned potential OrbMol-v2. DFT relaxed the lowest one or few of each, and its own lowest is given. A lower form may exist.", "crystal": "The bulk crystal is ZrF₄ in the space group C2/c, relaxed in r²SCAN+rVV10, with a 3×3×4 mesh of k-points."}, "known_errors": ["This sort missed our check against the temperatures at which chlorosilanes and TiCl₄ begin to etch fluoride powders, which tests only an order. Over 17 cases, the energy of an atom's whole removal from one flat face in r²SCAN+rVV10 put 28 of 38 like pairs (74%) in the measured order, where the mark was 75% and chance gives 50%. Those cases rest on seven slabs, and no other ligand or sort of surface was tested.", "A search with twice the effort and another seed led DFT to a form of one of the changed surfaces over 0.1 eV lower in 11 of 46 repeated cases (by up to 1.33 eV). Those repeats were made without any deeper search. On halides, slabs with 1.5 to 2.1 times the atoms changed 12 cases' energies by 0.076 eV on average (2.1% of their mean size), and by at most 0.22. VASP, on the same structures and where it found the same total moments, changed 26 cases' energies by 0.035 eV on average (1.3% of their mean size), and by at most 0.18. A finer k-mesh changed 24 cases' energies by 0.007 eV on average (0.2% of their mean size), and by at most 0.08.", "With two or more ligands on the atom, one search alone can miss a far lower form. ", "Molecules and crystals passed our check of the changes between like cases, against measured or tabulated enthalpies, which include the vibrations that these energies lack. r²SCAN+rVV10's mean errors, with their shares of the enthalpies' mean size, were 0.17 eV (5%) for 19 sublimations of halides, 0.10 eV (9%) for 13 gaseous dimers and adducts, 0.31 eV (33%) for 9 gas reactions that each exchange two to four F for Cl (half of it from InF₃ alone) and 0.33 eV (35%) for 4 reactions that form gaseous acetylacetonates. In the first two groups its values mostly lie above the enthalpies. On r²SCAN+rVV10's structures the four shares were 4, 8, 50 and 52% in HSE06-D3(BJ); 11, 10, 39 and 46% in rev-vdW-DF2; 43, 42, 41 and 53% in RPBE; 4, 5, 35 and 24% in ωB97M-V.", "Energies are electronic ones, extrapolated to no smearing, with no zero-point, thermal or entropy terms and no spin–orbit coupling. They hold for this slab and coverage, and the slab's size wasn't varied for this case.", "These are differences between minima. No barrier was calculated, nor any decomposition of the ligands, and each gas is the one written molecule, though some would condense or form larger ones."], "values": [{"quantity": "energy to take up the last ligand from its acid", "definition": "[the starting surface] + H₂ → [the surface with 1 H on its Zr atom and 1 F fewer] + HF", "eV": {"r²SCAN+rVV10": 2.31, "HSE06-D3(BJ)": 2.07, "rev-vdW-DF2": 2.18, "RPBE": 2.05, "ωB97M-V": 2.35}, "agreement": "The 4 methods with dispersion agree on the sign, and span 0.28 eV, or 12% of r²SCAN+rVV10's value. RPBE, without dispersion, has the same sign as r²SCAN+rVV10."}, {"quantity": "energy for the atom to leave with its ligands", "definition": "[the surface with 1 H on its Zr atom and 1 F fewer] → [the surface without its Zr atom and 4 F] + ZrHF₃", "eV": {"r²SCAN+rVV10": 2.68, "HSE06-D3(BJ)": 2.4, "rev-vdW-DF2": 2.04, "ωB97M-V": 2.51}}, {"quantity": "energy for the atom to leave as its plain halide", "definition": "[the starting surface] → [the surface without its Zr atom and 4 F] + ZrF₄", "eV": {"r²SCAN+rVV10": 2.75, "HSE06-D3(BJ)": 2.41, "rev-vdW-DF2": 2.02, "RPBE": 0.52, "ωB97M-V": 2.74}, "agreement": "The 4 methods with dispersion agree on the sign, and span 0.73 eV, or 27% of r²SCAN+rVV10's value. RPBE, without dispersion, has the same sign as r²SCAN+rVV10."}, {"quantity": "energy of the whole removal from this site", "definition": "[the starting surface] + H₂ → [the surface without its Zr atom and 4 F] + ZrHF₃ + HF", "eV": {"r²SCAN+rVV10": 5.0, "HSE06-D3(BJ)": 4.48, "rev-vdW-DF2": 4.23, "RPBE": 2.63, "ωB97M-V": 4.86}, "agreement": "The 4 methods with dispersion agree on the sign, and span 0.77 eV, or 15% of r²SCAN+rVV10's value. RPBE, without dispersion, has the same sign as r²SCAN+rVV10."}, {"quantity": "energy of the whole removal from the bulk crystal", "definition": "[one Zr atom's share of the bulk crystal] + H₂ → ZrHF₃ + HF", "eV": {"r²SCAN+rVV10": 4.84, "HSE06-D3(BJ)": 4.35, "rev-vdW-DF2": 4.09, "RPBE": 2.48, "ωB97M-V": 4.73}, "agreement": "The 4 methods with dispersion agree on the sign, and span 0.75 eV, or 15% of r²SCAN+rVV10's value. RPBE, without dispersion, has the same sign as r²SCAN+rVV10."}, {"quantity": "energy to take up the last ligand from another reagent", "definition": "[the starting surface] + SiH₄ → [the surface with 1 H on its Zr atom and 1 F fewer] + SiH₃F", "eV": {"r²SCAN+rVV10": 1.16, "HSE06-D3(BJ)": 1.08, "rev-vdW-DF2": 1.08, "RPBE": 1.08, "ωB97M-V": 1.24}, "agreement": "The 4 methods with dispersion agree on the sign, and span 0.16 eV, or 14% of r²SCAN+rVV10's value. RPBE, without dispersion, has the same sign as r²SCAN+rVV10."}, {"quantity": "energy of the whole removal from this site by that reagent", "definition": "[the starting surface] + SiH₄ → [the surface without its Zr atom and 4 F] + ZrHF₃ + SiH₃F", "eV": {"r²SCAN+rVV10": 3.84, "HSE06-D3(BJ)": 3.48, "rev-vdW-DF2": 3.13, "RPBE": 1.66, "ωB97M-V": 3.75}, "agreement": "The 4 methods with dispersion agree on the sign, and span 0.71 eV, or 18% of r²SCAN+rVV10's value. RPBE, without dispersion, has the same sign as r²SCAN+rVV10."}], "notes": ["In the search for the surface with 1 H on its Zr atom and 1 F fewer, the learned potential met a form 1.52 eV below the given one, in which a ligand broke up or bonded to another atom than a metal's, and which DFT didn't calculate. That potential is unreliable where electrons pass to such a metal: it put a hydride on ZrF₄ 2.2 eV lower with its H moved to an F, which in r²SCAN+rVV10 is 2.7 eV higher.", "With 1 H, 1 H lies under the surface, and no way there was calculated. So that state's energy isn't that of binding on top.", "With 1 H, the Zr atom has moved 3.0 Å from its site."], "states": {"about": "All of these are r²SCAN+rVV10's, unless a key names another method. An atom's number is its place in the cell, and a bonded neighbour is any atom within about 1.3 times the sum of the covalent radii. A slab's gap and edges are those of the whole thin slab at its k-points, surface states and underside included, so they aren't the material's own. Where a molecule has no bound empty level, its LUMO is a state of its box. The dipole is the whole cell's, and is positive where its positive end is on top. Numbers differ from state to state. Positions are those of the reacting atom, its ligands and their bonded neighbours, or of the atoms around a vacancy, with the vacuum along +z.", "each": [{"state": "the starting surface", "formula": "Zr₂₇F₁₀₈", "bonded_neighbours_Å": {"Zr17": "F112 1.88, F49 1.99, F70 2.06, F61 2.09, F73 2.10, F77 2.11"}, "bonds_that_tie_it_to_the_surface_Å": {"Zr17": [1.99, 2.06, 2.09, 2.1, 2.11]}, "bader_charges_e": {"Zr17": 2.89}, "gap_eV": {"r²SCAN+rVV10": 5.53, "HSE06-D3(BJ)": 7.02}, "band_edges_from_the_vacuum_eV": {"r²SCAN+rVV10": {"highest_filled": -10.1, "lowest_empty": -4.57}, "HSE06-D3(BJ)": {"highest_filled": -11.23, "lowest_empty": -4.21}}, "dipole_e_Å": 0.5, "positions_Å": "Zr17 1.14 2.70 14.74; F49 -0.49 1.56 14.67; F61 -0.09 4.36 14.44; F70 2.49 1.14 14.52; F73 2.74 4.02 14.41; F77 0.91 2.79 12.64; F112 1.22 2.90 16.60"}, {"state": "the surface with 1 H on its Zr atom and 1 F fewer", "formula": "Zr₂₇HF₁₀₇", "other_starts_relaxed_by_dft_lie_higher_by_eV": [0.07, 0.17, 0.19, 0.19], "bonded_neighbours_Å": {"Zr17": "F111 1.88, F59 2.04, F60 2.07, F72 2.11, F73 2.19, F46 2.26, F109 2.28, H135 2.23"}, "bonds_that_tie_it_to_the_surface_Å": {"Zr17": [2.04, 2.07, 2.11, 2.19, 2.26, 2.28]}, "ligands'_bonds_to_metal_atoms_Å": ["H: H135–Zr10 1.92, H135–Zr17 2.23"], "rise_from_its_starting_place_Å": -0.02, "bader_charges_e": {"Zr17": 2.81, "H135": -0.53}, "gap_eV": {"r²SCAN+rVV10": 5.03, "HSE06-D3(BJ)": 6.13}, "band_edges_from_the_vacuum_eV": {"r²SCAN+rVV10": {"highest_filled": -9.48, "lowest_empty": -4.44}, "HSE06-D3(BJ)": {"highest_filled": -10.24, "lowest_empty": -4.11}}, "dipole_e_Å": 0.68, "positions_Å": "Zr10 4.20 5.70 13.93; Zr17 1.11 5.70 14.72; F46 -1.09 6.19 14.77; F59 1.21 7.74 14.59; F60 -0.08 4.17 14.01; F72 2.65 4.31 14.32; F73 0.37 6.35 12.76; F109 3.16 6.23 15.56; F111 0.78 5.38 16.54; H135 2.59 6.47 13.24"}, {"state": "H₂", "formula": "H₂", "bonded_neighbours_Å": {"H1": "H2 0.74"}, "bader_charges_e": {"H1": 0.0, "H2": 0.0}}, {"state": "HF", "formula": "HF", "bonded_neighbours_Å": {"H1": "F2 0.92"}, "bader_charges_e": {"H1": 0.72, "F2": -0.72}}, {"state": "the surface without its Zr atom and 4 F", "formula": "Zr₂₆F₁₀₄", "other_starts_relaxed_by_dft_lie_higher_by_eV": [0.15, 0.15, 0.18, 0.33], "bonded_neighbours_Å": {"F58": "Zr11 1.89", "F73": "Zr9 2.07, Zr12 2.27", "F67": "Zr14 1.88", "F107": "Zr10 1.88", "Zr11": "F58 1.89, F71 2.02, F105 2.02, F70 2.05, F44 2.08, F59 2.09", "Zr10": "F107 1.88, F55 2.07, F75 2.08, F56 2.09, F57 2.11, F52 2.13, F110 2.28", "Zr5": "F113 1.87, F95 1.99, F102 2.05, F40 2.07, F38 2.07, F94 2.14", "Zr12": "8 F at 2.07 to 2.27"}, "gap_eV": {"r²SCAN+rVV10": 5.57, "HSE06-D3(BJ)": 7.06}, "dipole_e_Å": 0.59, "positions_Å": "Zr5 -2.68 0.66 13.76; Zr10 4.08 5.87 13.94; Zr11 -1.80 5.21 13.11; Zr12 3.36 3.15 10.77; F58 -1.34 3.99 14.48; F67 3.82 1.12 14.95; F73 1.38 3.25 11.87; F107 3.25 5.22 15.50"}, {"state": "ZrHF₃", "formula": "ZrHF₃", "bonded_neighbours_Å": {"Zr1": "H2 1.85, F4 1.89, F5 1.89, F3 1.89"}, "bader_charges_e": {"Zr1": 2.6, "H2": -0.54, "F3": -0.69, "F4": -0.69, "F5": -0.69}, "homo_lumo_gap_eV": {"r²SCAN+rVV10": 5.4, "HSE06-D3(BJ)": 6.43}, "positions_Å": "Zr1 8.40 8.31 8.09; H2 6.68 7.88 8.63; F3 9.31 6.68 7.78; F4 8.25 9.33 6.50; F5 9.20 9.30 9.49"}, {"state": "ZrF₄", "formula": "ZrF₄", "bonded_neighbours_Å": {"Zr1": "F5 1.90, F3 1.90, F2 1.90, F4 1.90"}, "bader_charges_e": {"Zr1": 2.75, "F5": -0.69}}, {"state": "SiH₄", "formula": "SiH₄", "bonded_neighbours_Å": {"Si1": "H2 1.48, H4 1.48, H3 1.48, H5 1.48"}, "bader_charges_e": {"Si1": 2.77, "H5": -0.69}}, {"state": "SiH₃F", "formula": "SiH₃F", "bonded_neighbours_Å": {"Si1": "H3 1.48, H2 1.48, H4 1.48, F5 1.60"}, "bader_charges_e": {"Si1": 2.96, "H4": -0.7, "F5": -0.87}}]}, "run_times": ["r²SCAN+rVV10 relaxation in our DFT code, with the learned potential PET-MAD choosing the steps, 16 runs (130 to 135 atoms): 48 to 170 s each on 16 vCPUs (AMD EPYC, AMD EPYC 9755, Intel Xeon).", "r²SCAN+rVV10 single point in our DFT code, with a search for lower electronic states, 16 runs (130 to 135 atoms): 89 to 281 s each on 16 vCPUs (AMD EPYC, AMD EPYC 9755, Intel Xeon, Intel Xeon 6975P-C).", "search for low forms with the learned potential PET-MAD and D3(BJ), 5 runs (130 to 135 atoms): 1,748 to 2,965 s each on 16 vCPUs (Intel Xeon).", "search for low forms with the learned potential PET-MAD and D3(BJ) (135 atoms): 2,997 s on 32 vCPUs (AMD EPYC).", "rev-vdW-DF2 single point in our DFT code, with a search for lower electronic states, 4 runs (130 to 135 atoms): 48 to 174 s each on 16 vCPUs (AMD EPYC, AMD EPYC 9755).", "RPBE single point in our DFT code, with a search for lower electronic states, 4 runs (130 to 135 atoms): 39 to 107 s each on 16 vCPUs (AMD EPYC, AMD EPYC 9755).", "HSE06-D3(BJ) single point in our DFT code, with a search for lower electronic states, 3 runs (130 to 135 atoms): 20 to 23 s each on one H200.", "ωB97M-V single point in our DFT code, with a search for lower electronic states, 2 runs (135 atoms): 58 to 60 s each on one H100.", "HSE06-D3(BJ) single point in our DFT code, with a search for lower electronic states (135 atoms): 20 s on one H100.", "search for a molecule's low forms with the learned potential OrbMol-v2, 6 runs (2 to 5 atoms): 13 to 16 s each on 8 vCPUs (AMD EPYC, Intel Xeon).", "r²SCAN+rVV10 relaxation of a molecule in our DFT code, with the learned potential OrbMol-v2 choosing the steps, 6 runs (2 to 5 atoms): 10 to 37 s each on 16 vCPUs (AMD EPYC, Intel Xeon).", "r²SCAN+rVV10 single point of a molecule in our DFT code, with a search for lower electronic states, 6 runs (2 to 5 atoms): 32 to 117 s each on 8 vCPUs (AMD EPYC, Intel Xeon).", "rev-vdW-DF2 single point of a molecule in our DFT code, with a search for lower electronic states, 6 runs (2 to 5 atoms): 16 to 57 s each on 8 vCPUs (AMD EPYC, Intel Xeon).", "RPBE single point of a molecule in our DFT code, with a search for lower electronic states, 6 runs (2 to 5 atoms): 8 to 31 s each on 8 vCPUs (AMD EPYC, Intel Xeon).", "HSE06-D3(BJ) single point of a molecule in our DFT code, with a search for lower electronic states, 5 runs (2 to 5 atoms): 19 to 55 s each on 8 vCPUs (AMD EPYC, Intel Xeon).", "ωB97M-V single point of a molecule in our DFT code, with a search for lower electronic states, 5 runs (2 to 5 atoms): 66 to 266 s each on 8 vCPUs (AMD EPYC, Intel Xeon).", "ωB97M-V single point in our DFT code, with a search for lower electronic states, 2 runs (130 atoms): 57 to 63 s each on one H200.", "HSE06-D3(BJ) single point of a molecule in our DFT code, with a search for lower electronic states (5 atoms): 12 s on one H200.", "ωB97M-V single point of a molecule in our DFT code, with a search for lower electronic states (5 atoms): 14 s on one H200.", "r²SCAN+rVV10 single point of the bulk crystal in our DFT code, with a search for lower electronic states (30 atoms): 18 s on 16 vCPUs (AMD EPYC).", "rev-vdW-DF2 single point of the bulk crystal in our DFT code, with a search for lower electronic states (30 atoms): 11 s on 16 vCPUs (AMD EPYC).", "RPBE single point of the bulk crystal in our DFT code, with a search for lower electronic states (30 atoms): 10 s on 16 vCPUs (AMD EPYC).", "HSE06-D3(BJ) single point of the bulk crystal in our DFT code, with a search for lower electronic states (30 atoms): 23 s on one H200.", "ωB97M-V single point of the bulk crystal in our DFT code, with a search for lower electronic states (30 atoms): 36 s on one H200."]}